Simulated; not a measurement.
{"formula": "Zr2RuPdSb2", "space_group": "I-42d", "property": "dielectric response", "method": {"name": "r²SCAN perturbation theory, at 0 K", "program": "dft"}, "notes": ["In our tests on crystals that have gaps under 1.5 eV and no Pb or Bi, the electronic permittivity was up to 40% off.", "The indices and the reflectance, at normal incidence, hold well below the gap and above the vibrations, and the polarisability is by Clausius and Mossotti's relation. A single permittivity is a mean over directions, and the single index and the reflectance follow from the mean electronic permittivity. The principal indices are listed lowest first, and the birefringence is their spread.", "Tensors have x along a and y in the plane of a and b, and a Born tensor is that of the atom at its site's listed position, with a row for each direction of the field.", "The listed frequencies are harmonic, at Γ and transverse, with each degenerate set given once. Stability away from Γ wasn't calculated.", "The static permittivity is for a cell that keeps its shape, so it leaves out any part from a piezoelectric strain.", "The values leave out spin–orbit coupling."], "caution": "Some of these results are doubtful; see the notes after them.", "structure": {"cell": {"a": 6.336, "c": 12.638}, "sites": [["Zr", "8d", 0.2443, 0.25, 0.125], ["Ru", "4a", 0, 0, 0], ["Pd", "4b", 0, 0, 0.5], ["Sb", "8d", 0.7559, 0.25, 0.125]], "relaxed_in": "r²SCAN", "starting_structure": "a calculated one from the Open Quantum Materials Database"}, "values": {"static_permittivity": 24.1, "electronic_permittivity": 16.6, "ionic_permittivity": 7.55, "refractive_index": 4.07, "principal_refractive_indices": [4.066, 4.066, 4.09], "birefringence": 0.024, "reflectance_below_the_gap": 0.367, "electronic_polarisability_Å3_per_formula_unit": 25.4, "static_permittivity_tensor": [[23.8, 0, 0], [0, 23.8, 0], [0, 0, 24.9]], "electronic_permittivity_tensor": [[16.5, 0, 0], [0, 16.5, 0], [0, 0, 16.7]], "born_charges_e": [{"site": "Zr", "mean": 3.21, "tensor": [[3.07, 0, 0], [0, 3.3, 0.59], [0, 0.7, 3.26]]}, {"site": "Ru", "mean": -6.58, "tensor": [[-6.55, 0.18, 0], [-0.18, -6.55, 0], [0, 0, -6.63]]}, {"site": "Pd", "mean": -3.11, "tensor": [[-3.1, -0.01, 0], [0.01, -3.1, 0], [0, 0, -3.14]]}, {"site": "Sb", "mean": 1.64, "tensor": [[1.71, 0, 0], [0, 1.58, 0.15], [0, 0.29, 1.62]]}], "infrared_active_frequencies_cm-1": [115, 115, 132, 139, 142, 164, 175, 181, 183, 193, 204, 210, 213, 217], "permittivity_that_each_adds": [0.01, 0.23, 0.0, 0.03, 0.0, 0.17, 0.73, 0.11, 0.05, 0.35, 2.35, 0.97, 0.02, 2.52], "other_optical_frequencies_cm-1": [109, 116, 119, 121, 137, 198, 217, 217, 222, 223], "highest_polar_longitudinal_frequency_cm-1": 251}, "ground_state": {"method": "r²SCAN", "program": "dft", "energy_above_hull_meV_per_atom": 0, "magnetic_order": "none"}, "notes_on_the_results": {"notes": ["The k-mesh may be coarse for the vibrations. It wasn't refined further, since a small error in their forces would change the static permittivity by under 4%.", "The least direct gap is only 1.22 eV in r²SCAN, whose gaps are usually too narrow, so the electronic permittivity and the figures that grow with it may be too large. In our tests r²SCAN's ε∞ was 7% above measurement in GaAs, but 29% in Cu₂O, whose band edge has d states.", "Of the 7.55 that the ions add to the mean permittivity, 2.52 comes from the vibration at 217 cm⁻¹ (kinetic energy 55% Ru, 31% Zr and 13% Sb), 2.35 from that at 204 cm⁻¹ (44% Zr, 41% Ru and 13% Pd) and 0.97 from that at 210 cm⁻¹ (49% Zr, 24% Sb, 14% Ru and 13% Pd). The lowest vibration that adds 0.1 or more is at 115 cm⁻¹ (63% Sb, 16% Zr and 12% Ru), and adds 0.23. The polar vibrations' mean frequency, weighted by what each adds and taken over inverse squares, is 196 cm⁻¹.", "The lowest optical vibration's kinetic energy is 66% Sb and 34% Zr, and the highest one's 67% Zr and 33% Sb.", "The remaining notes are on the crystal's structure and ground state.", "Without spin–orbit coupling, a narrow gap in r²SCAN of a compound of Sb, Te, Hg or Tl can be too wide as well as too narrow."], "on_the_method": {"known_error": "In our tests against measurements, in r²SCAN, electronic permittivities over 5, in transition metals' compounds, were typically 16% too high (12 crystals), and static ones from 20 to 40 were 16% off (20, mostly measured at room temperature)."}}, "run_times": {"this_property": ["r²SCAN DFPT Γ-point phonons, permittivity and Born charges with their ground state (12 atoms, 5×5×5 k-mesh, further k-points of its own for the field's response): 1.9 min on 16 vCPUs (Intel Xeon)."]}}